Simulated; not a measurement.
{"formula": "Mg2Rh5B2As", "space_group": "P4/mbm", "property": "electric field gradients and quadrupole couplings", "method": {"name": "r²SCAN", "program": "dft", "known_error": "In our tests on 74 crystals, 83 quadrupole couplings of various elements lay typically 10% from the measured ones, and within 25% four times in five, though small ones can be far off."}, "notes": ["The gradients are for atoms at rest. Vzz is the tensor's principal value of largest size. A coupling is the size of eQVzz/h, for the isotope's tabulated quadrupole moment Q (Stone, IAEA, INDC(NDS)-0833, 2021). A site's number counts its element's sites in the structure's order."], "caution": "Some of these results are doubtful; see the notes after them.", "values": {"sites": {"Mg": {"Vzz_1e21_V_per_m2": 0.88, "asymmetry": 0.18, "isotope": "25Mg", "quadrupole_coupling_size_MHz": 4.24, "highest_NQR_line_MHz": 1.26}, "Rh1": {"Vzz_1e21_V_per_m2": -4.05, "asymmetry": 0.35}, "Rh2": {"Vzz_1e21_V_per_m2": -1.53, "asymmetry": 0.13}, "B": {"Vzz_1e21_V_per_m2": -0.32, "asymmetry": 0.96, "isotope": "11B", "quadrupole_coupling_size_MHz": 0.313, "highest_NQR_line_MHz": 0.179}, "As": {"Vzz_1e21_V_per_m2": 9.65, "asymmetry": 0.0, "Vzz_axis": "along c", "isotope": "75As", "quadrupole_coupling_size_MHz": 72.6, "highest_NQR_line_MHz": 36.3}}}, "structure": {"cell": {"a": 9.319, "c": 2.949}, "sites": [["Mg", "4g", 0.1738, 0.6738, 0], ["Rh", "2c", 0, 0.5, 0.5], ["Rh", "8j", 0.0736, 0.2143, 0.5], ["B", "4g", 0.3749, 0.8749, 0], ["As", "2a", 0, 0, 0]], "relaxed_in": "r²SCAN", "starting_structure": "a calculated one from the Open Quantum Materials Database"}, "ground_state": {"method": "r²SCAN", "program": "dft", "energy_above_hull_meV_per_atom": 0, "magnetic_order": "none"}, "notes_on_the_results": {"notes": ["By Löwdin's projections, As's p orbital along the axis of Vzz holds 1.05 electrons, and the two across it 1.26 each on average. These counts move charge from anions to cations, so they compare only between sites with like neighbours, and to about 0.03 electron. In our tests such counts followed large changes of a gradient, but not always those of about 10%.", "At Mg, Rh1, Rh2 and B, a coarser mesh of k-points may change the gradient by up to a quarter, or by 0.04 × 10²¹ V/m² where it is small.", "Where the asymmetry is near 1, Vzz's sign and axis say little."]}, "run_times": {"this_property": ["r²SCAN single point with electric field gradients, 2 runs (20 atoms): 19 s (352 k-points) and 33 s (700 k-points) on 16 vCPUs (Intel Xeon).", "r²SCAN single point (20 atoms, 352 k-points): 27 s on 16 vCPUs (Intel Xeon).", "Together these used 21 vCPU-minutes."]}}